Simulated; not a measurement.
{"film": "amorphous In–Ga–Zn oxide (In:Ga:Zn = 1:3:2)", "defect": "an oxygen vacancy", "series": "Oxygen vacancies in amorphous In–Ga–Zn oxide (In:Ga:Zn = 1:3:2), from site to site", "method": "Plane-wave PAW DFT in our DFT code, at the one k-point (¼, ¼, ¼) and at the film's own fixed lattice. r²SCAN found the structures, with the middle of a smooth cutoff at 330 eV in the searches and then at 540 eV. HSE06, DD-PBE0 and HISS are single points at those structures, at 510 eV. DD-PBE0 has 1/ε∞ = 0.294 of exact exchange, by the film's calculated ε∞, and HISS is a double range-separated hybrid. An even number of electrons was relaxed without spin, and then tested for a lower magnetic state in r²SCAN, but in the hybrids only at saddles with a narrow gap. \"HSE06, relaxed\" is no single point, but has each structure converged again in HSE06. At each charge DFT relaxed starting structures about the site, and for a full shell that stayed there a learned potential proposed more. The lowest form at the site was taken, which needn't be the lowest in the cell. Where hops were searched, it then settled, step by step, into any lower minimum that it reaches with its electrons kept, either over less than 0.2 eV or, if that minimum is no hop away, by a way no higher than its lowest hop. Values are for the settled form unless they say otherwise. A vacancy lies at that O site of the perfect film which is left over when all O are matched to those by the least movement, so it can move while trapped electrons stay on some of the same metals. An ionised one often settles at another site, and its main level then includes that move. Annealing, which wasn't done, would let an ionised one find lower sites and the glass close up further about it, and so raise its levels. A formation energy has the Fermi level at the conduction edge, counts O from ½O₂ and H from ½H₂ at rest, and has Kumagai and Oba's correction for a charge's images. A level (q/q′) is the Fermi level at which those charges tie. Levels are counted from the same method's conduction edge in the perfect cell, with its atoms at rest, so a negative one is in the gap and a positive one in the band. That edge is at Γ, from a 2×2×2 mesh. Electrons that spread over more than a quarter of the atoms are the band's, and give no value. Atoms' shares and charges, lengths and harmonic wavenumbers are r²SCAN's. A free energy adds the ideal gas and three modes for each atom that comes or goes, and no other change in the film's vibrations or edges. To see whether the glass itself had relaxed, each full shell's form was undone, with any missing O put back in the best of up to 25 holes. A form one hop away wasn't, and may include such a gain. It's the end of one of the lowest few hops, and others may end lower. In, Ga and Zn count as bonded to O within 2.65, 2.35 and 2.5 Å, and to H within 2.45, 2.2 and 2.25. A bond to O is broken or made if it passes that by 0.15 Å on both sides. Coordinates are in Å from the O, the vacant site, the H or the middle of two H.", "film's_making": "The film is modelled by 8 cubic, periodic and stoichiometric cells of 168 atoms, with no surface and no hydrogen of their own. A learned potential cooled each from a melt, at 10 K/ps from 1,900 to 700 K, at no pressure. r²SCAN relaxed the cells to zero pressure, though a cube keeps a shear stress of about 1 GPa, and aged them: it put a vacancy (neutral, and +2) or a proton at each O, or a hydride beside each metal atom, relaxed, undid that and relaxed again, and kept any form that was over 0.04 eV lower with no O–O or metal–metal bond. A wider search can still find lower ones. A sputtered or ALD film isn't made so, and its structure may differ.", "known_errors": "At 34 sites r²SCAN's search was repeated with twice the effort and another seed. Of their 60 forms, 49 kept their energy within 0.05 eV. Seven came out lower, by up to 0.4 eV (about 30% of r²SCAN's gap), and four higher, by up to 0.75. Forms in five compositions were relaxed again in cells eight times as large, in r²SCAN at the lower cutoff and with no new search. Some bare vacancies then gave their electrons to the band, and fell by 0.4 to 1.5 eV (30% of r²SCAN's gap or more), so the small cell can hold forms that a film wouldn't. They were all three neutral ones whose filled level lay within 0.3 eV of the conduction edge, three of 13 from there to 0.7, and seven of nine at +1 within 0.6, but none of 13 deeper forms. With electrons kept at the defect, 39 levels moved by 0.05 eV (root mean square; 4% of that gap), and 81 formation energies by 0.06, but 20 others, in which more than five atoms move over 0.5 Å, by 0.18 (15%). At the same structures, 16 r²SCAN levels differed in VASP by 0.04 eV, and 40 formation energies by 0.07 (root mean squares; 3 and 5% of the gap). From each method's conduction edge, 29 levels lay on average 0.57 eV higher in r²SCAN than in the RPA with G₀W₀'s edge, and 0.40 higher in HSE06 (19 and 14% of G₀W₀'s gap). DD-PBE0's and HISS's differed from the RPA's by 2 and 5% of it (root mean squares), though their gaps are 17% wider. Where the ionised vacancy barely stays at its site, how far it settles depends on the search. ", "lab_check": "We found no measured thermodynamic level or formation energy of this defect in an amorphous film, so those and their trends with composition are unchecked. In crystalline ZnO, each method makes the vacancy deep, with no stable +1 charge, as is observed. Its filled level's depth there was 32% (1.0 eV) less than its absorption peak's energy in HSE06, which misses our bar of 0.8 eV, and 9 to 11% less in DD-PBE0 and HISS. With no bar set, 53 neutral vacancies' filled levels in amorphous InGaZnO₄ were compared with the mean optical depths of states in two sorts of transistor, which were put down to vacancies only by comparison with DFT. On average HSE06's were 17 and 31% too shallow, DD-PBE0's 36 and 13% too deep, and HISS's within 15%. HSE06's gap of amorphous InGaZnO₄ is 21% under measured ones, and DD-PBE0's and HISS's are 8 to 9% over.", "cell": {"atoms": "In12 Ga36 Zn24 O96", "side_Å": 12.92, "film's_density_g/cm³": 5.48}, "site": "cell 4, site 145 (In2Ga), an O that was chosen at random, apart from its cell's others", "that_O_in_the_perfect_film": {"its_metals_(and_how_many_O_each_has)": "Ga at 1.85 Å (5 O), In at 2.09 Å (5 O), In at 2.09 Å (6 O)", "Bader_charge_e": -1.28, "electron's_potential_energy_over_the_mean_at_O_eV": 0.24, "atoms_within_3.5_Å_xyz": "O 0.00 0.00 0.00; Ga 1.04 0.63 1.39; In 0.71 -1.68 -1.02; In -0.55 1.72 -1.05; O -0.39 2.13 1.34; O 2.59 -0.08 0.43; O -1.23 -1.58 -1.82; O -2.60 1.51 -0.33; O 1.95 -0.65 -2.33; Ga 2.78 0.65 -1.33; O 1.13 -0.43 2.91; Ga -2.40 -1.99 -0.46; O 1.76 2.24 -1.38; O -0.73 0.96 -3.02; Ga -2.21 1.96 1.42; O -2.95 -1.14 1.09"}, "cell's_gap_eV": {"r²SCAN": 1.77, "HSE06": 2.94, "DD-PBE0": 4.08, "HISS": 3.84, "HSE06, relaxed": 2.99}, "calculated_static_permittivity_in_the_correction": 11.3, "charges": [{"charge": "+2", "starting_structures": "29, of which 2 went to another place or bonding", "film's_change": {"furthest_move": "Ga by 1.39 Å", "move_over_0.5_Å": "3 Ga, 6 Zn, 1 In and 8 O", "bonds_broken": "2 In–O, 2 Ga–O and 7 Zn–O", "bonds_made": "1 In–O, 3 Ga–O and 7 Zn–O"}, "atoms_within_3.5_Å_xyz": "O -0.27 1.28 0.84; Ga 1.26 0.51 1.42; Ga -2.03 0.64 1.06; In -0.54 2.03 -1.13; O 2.42 -0.20 0.17; O -0.85 -1.44 -1.78; O -2.17 -1.15 0.97; O -2.48 1.32 -0.58; In 1.22 -1.88 -1.94; Ga -2.06 -2.14 -0.58; O 1.06 -0.60 2.84; O 1.71 2.41 -1.28; O -0.67 1.11 -2.98; Ga 2.77 0.86 -1.46; O 1.27 -3.04 -0.19; O 1.93 -0.10 -2.75", "formation_energy_eV": {"r²SCAN": 3.43, "HSE06": 3.67, "DD-PBE0": 4.68, "HISS": 4.65, "HSE06, relaxed": 3.71}, "of_which_the_images'_correction_in_r²SCAN_eV": 0.45, "a_lower_form_one_hop_away": {"hop": "the vacancy moves", "barrier_in_r²SCAN_eV": 0.56, "formation_energy_eV": {"r²SCAN": 3.34, "HSE06": 3.66, "DD-PBE0": 4.69, "HISS": 4.73, "HSE06, relaxed": 3.71}}}, {"charge": "+1", "starting_structures": "4, of which 4 gave electrons to the conduction band", "no_form": "r²SCAN found none here, and the hybrids weren't tried."}, {"charge": "0", "starting_structures": "37, of which 6 gave electrons to the conduction band", "trapped_electrons": {"of_the_highest_filled_level": "In with 4 O has 15% (and gains 0.53 e), Ga with 4 O has 13% (and gains 0.42 e), In with 5 O has 9% (and gains 0.26 e)", "closest_of_those_metals": "In–Ga at 2.78 Å, against 3.36 in the perfect film"}, "film's_change": {"furthest_move": "In by 0.57 Å", "move_over_0.5_Å": "1 In", "bonds_made": "1 In–O"}, "atoms_within_3.5_Å_xyz": "In 0.69 -1.28 -0.59; Ga 1.05 0.64 1.39; In -0.46 1.71 -1.02; O -0.40 2.02 1.33; O -1.16 -1.42 -1.64; O 2.62 -0.04 0.42; O 1.86 -0.60 -2.22; O -2.55 1.46 -0.34; O 1.15 -0.42 2.91; Ga -2.42 -2.02 -0.44; Ga 2.83 0.71 -1.38; O 1.81 2.30 -1.38; O -0.71 0.98 -3.00; Ga -2.24 1.91 1.41; O -2.92 -1.12 1.10; O 1.43 -3.11 0.02", "trapped_electrons'_Kohn–Sham_level_eV": {"r²SCAN": -1.07, "HSE06": -1.75, "DD-PBE0": -2.74, "HISS": -2.3, "HSE06, relaxed": -1.76}, "formation_energy_eV": {"r²SCAN": 3.68, "HSE06": 3.46, "DD-PBE0": 3.56, "HISS": 3.92, "HSE06, relaxed": 3.46}}], "level_(+2/0)_from_the_conduction_edge_eV": {"r²SCAN": 0.13, "HSE06": -0.11, "DD-PBE0": -0.56, "HISS": -0.37, "HSE06, relaxed": -0.13}, "that_level_with_the_lower_forms_one_hop_away_eV": {"r²SCAN": 0.17, "HSE06": -0.1, "DD-PBE0": -0.57, "HISS": -0.41, "HSE06, relaxed": -0.12}, "stable_charge_at_the_conduction_edge,_before_any_hop": {"r²SCAN": "+2", "HSE06": "0", "DD-PBE0": "0", "HISS": "0", "HSE06, relaxed": "0"}, "those_methods_agree_on_it": false, "notes": ["At charge +2, the film doesn't go back once the defect is undone, but in r²SCAN stays 0.36 eV over where it began."], "note_on_the_runs": "A run of rough relaxations has up to four, with the time of all and the steps of the longest.", "run_times": ["rough r²SCAN relaxations of a search, in our DFT code, 35 runs (167 to 168 atoms): 69 to 574 s each on 8 vCPUs (AMD EPYC, Intel Xeon).", "relaxations with a learned potential, and not DFT, 2 runs (167 atoms): 3 to 6 s each on one shared H100.", "r²SCAN relaxation and single point, in our DFT code, 3 runs (167 to 168 atoms): 165 to 171 s each on 8 vCPUs (AMD EPYC).", "single points in HSE06, DD-PBE0, HISS, with the search for lower states, in our DFT code, 3 runs (167 to 168 atoms): 37 to 52 s each on one H200.", "HSE06 relaxation and single point, in our DFT code, 3 runs (167 to 168 atoms): 19 to 23 s each on one H200.", "rough r²SCAN relaxations of a search, in our DFT code, 2 runs (167 atoms): 266 to 511 s each on 4 vCPUs (AMD EPYC, Intel Xeon).", "the molecule O₂ in each method, in our DFT code (2 atoms): 68 s on one H200.", "r²SCAN force constants by finite differences, in our DFT code (168 atoms): 256 s on 8 vCPUs (AMD EPYC).", "rough r²SCAN relaxations of a search, in our DFT code (168 atoms): 7 s on one H200.", "r²SCAN relaxation and single point, in our DFT code (168 atoms): 17 s on one H200.", "single points in r²SCAN, HSE06, DD-PBE0, HISS, with the search for lower states, in our DFT code (168 atoms): 129 s on one H200.", "single points in HSE06, with the search for lower states, in our DFT code (168 atoms): 38 s on one H200."]}